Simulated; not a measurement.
{"reaction": "TiCp(OtBu)3 → TiCp(OH)(OtBu)2 + Me2C=CH2", "what": "Loss of an alkene from OtBu in tris(tert-butoxo)(cyclopentadienyl)titanium, in the gas", "ligands": {"Cp": "cyclopentadienyl", "OtBu": "tert-butoxo", "OH": "hydroxo"}, "about": "Each species is calculated as one uncharged molecule in vacuum, in its lowest form found, whatever its form in a real solid, liquid or vapour. Molecules are chosen to fill series, and some have never been made.", "series": ["Loss of an alkene from OtBu in MCp(OtBu)3, in the gas", "Loss of an alkene from OtBu in Ti(OtBu)3Z, in the gas"], "method": {"program": "The DFT code, in Gaussian basis sets, with all electrons and scalar relativity (X2C).", "structures": "Shapes, conformers and spins were searched with the learned potential OrbMol-v2. The lowest few of each spin were then relaxed in PBE0-D3(BJ), which also gave the harmonic vibrations. That used x2c-TZVPPall on C and H, and the energies' basis on other atoms.", "energies": "Single points on those structures, each with a search for lower electronic states, in x2c-TZVPPall (quadruple zeta from K on) with added diffuse functions, and with no counterpoise correction. Open shells are unrestricted, and so is a singlet where that lowers it. Each species has the spin that is lowest in ωB97M-V, which is the main method. ωB97M(2) is a double hybrid.", "thermal_terms": "An ideal gas at 1 bar, of rigid rotors with PBE0-D3(BJ)'s unscaled harmonic vibrations. The entropy of modes under about 100 cm⁻¹ is damped by Grimme's formula. Only one conformer counts, so entropies and free energies of floppy molecules are rough. All the methods share these terms, and the spin–orbit shift.", "charges_and_bond_orders": "Intrinsic charges and spin populations come from the DFT code's own form of intrinsic atomic orbitals, and bond orders are Wiberg–Mayer indices in similar orbitals.", "spin_orbit_coupling": "Only degenerate radicals' first-order lowering is counted, from their PBE0 orbitals, or for a free atom from the DFT code's built-in PBE atom."}, "check_against_measurements": "This kind of step is unchecked, as the check had no such case. On 16 measured enthalpies of reductive elimination (of H2, CH4, SiH4 or a halogen, mostly from groups 13 and 14), ωB97M-V is off by a mean of 11 kJ/mol (3.7%), and passes the marks that were set beforehand.", "check_of_the_search": "Of 139 random reactions that were searched again, with 2.5 times the effort and other random starts, 0 of 263 species and 2 of 32 saddles came out over 4 kJ/mol lower. The largest fall in a barrier was 41 kJ/mol (13%). The reaction enthalpies moved by a mean of 0.1 kJ/mol (0.04%). That leaves out 1 whose repeat hadn't ended.", "products_less_reactants": {"enthalpy_at_298_K_kJ_per_mol": {"ωB97M-V": 76.4, "PBE0-D3(BJ)": 80.4, "r²SCAN-D4": 76.3, "ωB97M(2)": 80.6}, "agreement": "The 4 values agree on its sign. They span 4 kJ/mol, or 6% of ωB97M-V's.", "its_parts_kJ_per_mol": {"ωB97M-V electronic energy": 86.0, "spin–orbit shift": 0.0, "PBE0-D3(BJ) zero-point energy": -11.3, "heating to 298 K": 1.7}, "PBE0-D3(BJ)_entropy_at_298_K_J_per_mol_K": 194, "ωB97M-V_Gibbs_energy_at_1_bar_kJ_per_mol": {"298 K": 19, "500 K": -23, "700 K": -65}, "D3(BJ)_dispersion's_part_of_PBE0's_value_kJ_per_mol": 25.7}, "barrier": {"path": "One step, in the reactant's spin, in which a hydrogen moves from the alkyl group's second carbon to the ligand's donor atom, whose bond to that group breaks. No other mechanism was searched, and one may be faster.", "search": "It's the lowest found in 48 tries with the learned potential OrbMol-v2, refined in PBE0-D3(BJ). Only the potential's own saddle, which lies close by, was followed downhill to both sides.", "check_against_measurements": "This kind of step is unchecked, as the check had no such case. A check on 9 measured activation energies (of β-hydride elimination from alkyls of B, Al and Ga, and of the decay of SiH4, Si2H6 and GeH4) missed its marks, as only 5 gave a saddle in PBE0. With ωB97M-V added for such saddles, 9 of the same cases give one, and ωB97M-V is off by a mean of 10 kJ/mol (6.3%), and most on Si2H6, whose saddle lies under its products. Its changes between like molecules are 83% off, and too few are clear for a verdict.", "from_the_separate_reactants_to_the_saddle_without_tunnelling": {"enthalpy_at_298_K_kJ_per_mol": {"ωB97M-V": 227.9, "PBE0-D3(BJ)": 225.7, "r²SCAN-D4": 207.5, "ωB97M(2)": 225.4}, "agreement": "The 4 values agree on its sign. They span 20 kJ/mol, or 9% of ωB97M-V's.", "its_parts_kJ_per_mol": {"ωB97M-V electronic energy": 245.9, "spin–orbit shift": 0.0, "PBE0-D3(BJ) zero-point energy": -18.7, "heating to 298 K": 0.7}, "PBE0-D3(BJ)_entropy_at_298_K_J_per_mol_K": 8, "ωB97M-V_Gibbs_energy_at_1_bar_kJ_per_mol": {"298 K": 226, "500 K": 224, "700 K": 221}, "D3(BJ)_dispersion's_part_of_PBE0's_value_kJ_per_mol": -3.1}, "saddle_in_PBE0-D3(BJ)": {"imaginary_wavenumber_cm⁻¹": 1045, "breaking": [{"bond": "C–H", "length_Å": 1.201, "order": 0.58}, {"bond": "O–C", "length_Å": 2.317, "order": 0.17}], "forming": [{"bond": "O–H", "length_Å": 1.536, "order": 0.19}], "moving_hydrogen's_intrinsic_charge_e": 0.32, "centre's_intrinsic_charge_e": 1.4, "atoms_Å": "Ti 0.000 0.000 0.000; C -1.416 -1.967 0.120; C -0.104 -2.406 -0.156; C 0.236 -1.970 -1.453; C -0.847 -1.241 -1.966; C -1.871 -1.234 -0.988; H -1.949 -2.119 1.045; H 0.534 -2.959 0.517; H 1.191 -2.105 -1.933; H -0.884 -0.754 -2.928; H -2.823 -0.733 -1.073; C 4.018 0.778 -0.878; C 2.969 0.615 0.215; C 2.791 1.923 0.977; C 3.369 -0.499 1.176; O 1.762 0.267 -0.409; H 4.990 1.047 -0.458; H 3.712 1.559 -1.577; H 4.124 -0.155 -1.435; H 3.724 2.236 1.452; H 2.029 1.793 1.746; H 2.466 2.713 0.296; H 4.313 -0.271 1.676; H 2.591 -0.630 1.930; H 3.485 -1.438 0.630; C -1.154 0.625 4.013; C -1.462 1.501 2.943; C -0.656 2.702 2.675; C -2.684 1.312 2.143; O -0.109 0.077 1.715; H -0.524 0.015 3.193; H -1.955 -0.013 4.372; H -0.463 0.991 4.766; H -1.235 3.564 3.030; H 0.296 2.685 3.200; H -0.510 2.819 1.601; H -2.488 1.539 1.093; H -3.421 2.034 2.517; H -3.097 0.312 2.257; C -1.057 3.909 -0.963; C -0.999 2.495 -1.534; C 0.165 2.391 -2.512; C -2.313 2.173 -2.237; O -0.817 1.610 -0.460; H -0.124 4.142 -0.446; H -1.881 3.997 -0.251; H -1.207 4.649 -1.751; H 0.229 1.384 -2.928; H 0.049 3.100 -3.334; H 1.106 2.594 -1.999; H -3.143 2.226 -1.528; H -2.287 1.168 -2.657; H -2.509 2.878 -3.048"}}, "rates": {"method": "Transition-state theory for this one path, with no tunnelling or recrossing. It's capped where the step or its reverse would outrun the collisions of hard spheres 5 Å across. It's the forward rate alone, in the high-pressure limit, so a small molecule at a reactor's pressure can be far slower, and a surface far faster. The rates aren't checked against measurements, and an error of 10 kJ/mol changes one 8-fold at 300 °C. The methods share their entropies, whose error can be tenfold too, and isn't in the spread.", "200 °C": {"log10_of_the_rate_per_s": {"ωB97M-V": -11.7, "PBE0-D3(BJ)": -11.5, "r²SCAN-D4": -9.5, "ωB97M(2)": -11.5}, "spread_across_methods_in_powers_of_ten": 2.3, "in_ωB97M-V": {"set_by": "the saddle", "ΔH_kJ_per_mol": 228, "log10_of_the_prefactor_of_exp(−ΔH/RT)_per_s": 13.5}}, "300 °C": {"log10_of_the_rate_per_s": {"ωB97M-V": -7.2, "PBE0-D3(BJ)": -7.0, "r²SCAN-D4": -5.4, "ωB97M(2)": -7.0}, "spread_across_methods_in_powers_of_ten": 1.9, "in_ωB97M-V": {"set_by": "the saddle", "ΔH_kJ_per_mol": 228, "log10_of_the_prefactor_of_exp(−ΔH/RT)_per_s": 13.6}}, "400 °C": {"log10_of_the_rate_per_s": {"ωB97M-V": -4.1, "PBE0-D3(BJ)": -3.9, "r²SCAN-D4": -2.5, "ωB97M(2)": -3.9}, "spread_across_methods_in_powers_of_ten": 1.6, "in_ωB97M-V": {"set_by": "the saddle", "ΔH_kJ_per_mol": 228, "log10_of_the_prefactor_of_exp(−ΔH/RT)_per_s": 13.7}}}, "species": [{"species": "TiCp(OtBu)3", "name": "tris(tert-butoxo)(cyclopentadienyl)titanium", "formula": "C17H32O3Ti", "spin": "singlet", "starts_relaxed": {"by the learned potential": 48, "by DFT, until clearly higher": 2}, "in_PBE0-D3(BJ)": {"bonds_to_the_centre": [{"ligand": "Cp", "count": 1, "binds": "by 5 of its 5 possible donor atoms", "distances_Å": {"Ti–C": [2.394, 2.405, 2.413, 2.42, 2.423]}, "sum_of_those_bonds'_orders": 1.02, "ligand's_intrinsic_charge_e": -0.38}, {"ligand": "OtBu", "count": 1, "distances_Å": {"Ti–O": 1.813}, "bond_order": 0.94, "relaxed_force_constant_N_per_m": 287, "ligand's_intrinsic_charge_e": -0.37}, {"ligand": "OtBu", "count": 2, "distances_Å": {"Ti–O": 1.786}, "bond_order": 1.01, "relaxed_force_constant_N_per_m": 360, "ligand's_intrinsic_charge_e": -0.33}], "angles_degrees": {"Cp–Ti–O": [112, 116, 117], "O–Ti–O": [102, 104, 105]}, "centre's_charge_e": {"intrinsic": 1.43, "Bader": 2.21}, "dipole_moment_D": 1.54, "highest_filled_level_eV": -6.49, "orbital_gap_eV": 5.76, "zero_point_energy_kJ_per_mol": 1212.7, "entropy_at_298_K_J_per_mol_K": 715, "strongest_harmonic_infrared_bands_[cm⁻¹,km/mol]": [[1020, 372], [1052, 342], [1081, 222], [1215, 506], [3136, 371]], "atoms_Å": "Ti 0.000 0.000 0.000; C -2.035 -1.249 -0.349; C -1.232 -2.020 0.523; C -0.080 -2.412 -0.176; C -0.157 -1.877 -1.479; C -1.374 -1.173 -1.587; H -2.970 -0.773 -0.096; H -1.451 -2.243 1.555; H 0.756 -2.956 0.232; H 0.598 -1.962 -2.244; H -1.710 -0.625 -2.453; C 4.014 -0.450 0.964; C 2.966 0.481 0.371; C 3.395 0.962 -1.009; C 2.730 1.666 1.298; O 1.779 -0.268 0.229; H 4.971 0.063 1.086; H 4.162 -1.312 0.312; H 3.686 -0.810 1.941; H 4.314 1.549 -0.950; H 2.610 1.580 -1.448; H 3.569 0.108 -1.665; H 3.649 2.240 1.434; H 1.966 2.327 0.886; H 2.391 1.319 2.275; C -0.346 0.008 3.786; C -1.095 0.912 2.816; C -0.886 2.375 3.184; C -2.582 0.578 2.809; O -0.572 0.722 1.530; H 0.720 0.237 3.767; H -0.474 -1.039 3.506; H -0.713 0.140 4.806; H -1.260 2.583 4.188; H 0.176 2.623 3.148; H -1.413 3.020 2.478; H -3.103 1.201 2.079; H -3.022 0.756 3.791; H -2.741 -0.468 2.546; C -0.518 2.668 -3.070; C -0.710 2.576 -1.563; C -2.192 2.516 -1.213; C -0.054 3.759 -0.864; O -0.077 1.403 -1.117; H -0.970 1.805 -3.563; H 0.546 2.681 -3.312; H -0.978 3.575 -3.469; H -2.316 2.403 -0.135; H -2.704 3.427 -1.531; H -2.667 1.666 -1.707; H 1.011 3.793 -1.101; H -0.164 3.661 0.217; H -0.509 4.701 -1.178"}}, {"species": "TiCp(OH)(OtBu)2", "name": "bis(tert-butoxo)(cyclopentadienyl)(hydroxo)titanium", "formula": "C13H24O3Ti", "spin": "singlet", "starts_relaxed": {"by the learned potential": 48, "by DFT, until clearly higher": 2}, "in_PBE0-D3(BJ)": {"bonds_to_the_centre": [{"ligand": "Cp", "count": 1, "binds": "by 5 of its 5 possible donor atoms", "distances_Å": {"Ti–C": [2.385, 2.386, 2.39, 2.412, 2.416]}, "sum_of_those_bonds'_orders": 1.06, "ligand's_intrinsic_charge_e": -0.35}, {"ligand": "OH", "count": 1, "distances_Å": {"Ti–O": 1.848}, "bond_order": 0.92, "relaxed_force_constant_N_per_m": 307, "ligand's_intrinsic_charge_e": -0.42}, {"ligand": "OtBu", "count": 2, "distances_Å": {"Ti–O": 1.783}, "bond_order": 1.03, "relaxed_force_constant_N_per_m": 366, "ligand's_intrinsic_charge_e": -0.32}], "angles_degrees": {"Cp–Ti–O": [109, 117, 118], "O–Ti–O": [102, 104, 105]}, "centre's_charge_e": {"intrinsic": 1.44, "Bader": 2.21}, "dipole_moment_D": 2.33, "highest_filled_level_eV": -6.64, "orbital_gap_eV": 5.92, "zero_point_energy_kJ_per_mol": 918.1, "entropy_at_298_K_J_per_mol_K": 619, "strongest_harmonic_infrared_bands_[cm⁻¹,km/mol]": [[665, 234], [1053, 344], [1081, 268], [1216, 272], [1240, 269]], "atoms_Å": "Ti 0.000 0.000 0.000; C -0.629 -1.191 1.974; C 0.225 -2.031 1.232; C -0.421 -2.347 0.022; C -1.689 -1.721 0.030; C -1.816 -1.011 1.233; H -0.400 -0.728 2.922; H 1.222 -2.327 1.516; H -0.010 -2.939 -0.782; H -2.416 -1.752 -0.766; H -2.638 -0.370 1.509; O -0.737 1.531 0.726; H -0.357 2.344 0.386; C 0.232 0.918 -3.961; C -0.691 0.089 -3.077; C -2.106 0.650 -3.110; C -0.676 -1.368 -3.520; O -0.207 0.178 -1.762; H 1.248 0.522 -3.923; H -0.106 0.903 -4.999; H 0.252 1.953 -3.617; H -2.761 0.070 -2.459; H -2.512 0.624 -4.123; H -2.108 1.683 -2.759; H -1.335 -1.970 -2.894; H -1.012 -1.458 -4.555; H 0.334 -1.774 -3.449; C 4.006 -0.081 0.899; C 3.075 0.059 -0.297; C 3.431 1.292 -1.117; C 3.131 -1.190 -1.168; O 1.767 0.229 0.190; H 3.730 -0.954 1.493; H 5.043 -0.195 0.576; H 3.934 0.803 1.535; H 2.730 1.403 -1.946; H 4.442 1.215 -1.521; H 3.373 2.185 -0.494; H 2.862 -2.073 -0.586; H 2.430 -1.097 -2.000; H 4.134 -1.338 -1.572"}}, {"species": "Me2C=CH2", "name": "isobutene", "formula": "C4H8", "smiles": "C=C(C)C", "spin": "singlet"}], "run_times": ["search over shapes, conformers and spins, with the learned potential OrbMol-v2, 3 runs (12 to 53 atoms): 18 to 1,085 s each on 4 vCPUs (AMD EPYC, Intel Xeon).", "PBE0-D3(BJ) relaxations and vibrations, in the DFT code (53 atoms): 3,642 s on 32 vCPUs (Intel Xeon).", "single points in four functionals, with PBE0's charges and bond orders, in the DFT code, 2 runs (53 atoms): 685 to 1,747 s each on 32 vCPUs (Intel Xeon).", "PBE0-D3(BJ) relaxations and vibrations, in the DFT code (41 atoms): 938 s on 16 vCPUs (AMD EPYC).", "single points in four functionals, with PBE0's charges and bond orders, in the DFT code (41 atoms): 424 s on 16 vCPUs (AMD EPYC).", "PBE0-D3(BJ) relaxations and vibrations, in the DFT code (12 atoms): 16 s on 4 vCPUs (AMD EPYC).", "single points in four functionals, with PBE0's charges and bond orders, in the DFT code (12 atoms): 53 s on 4 vCPUs (AMD EPYC).", "search for the saddle point, with the learned potential OrbMol-v2 (53 atoms): 3,668 s on 4 vCPUs (AMD EPYC).", "PBE0-D3(BJ) saddle search and vibrations, in the DFT code (53 atoms): 540 s on 32 vCPUs (AMD EPYC)."]}